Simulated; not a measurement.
{"formula": "CuI", "space_group": "F-43m", "property": "the elastic constants, and the bulk, shear and Young's moduli, in HSE06", "method": {"name": "small strains in HSE06, starting from the crystal as relaxed in HSE06", "program": "dft", "run_in": "HSE06", "as_run": ["The DFT code strained the relaxed crystal in HSE06. Its stresses are corrected for a coarse k-mesh by runs of r²SCAN."], "in_general": "The crystal is relaxed in HSE06, with D3 dispersion if its ground state is in HSE06+D3 or has layers, chains or molecules, and strained slightly along each independent direction, in its magnetic order. Each cell's atoms are relaxed on a coarse k-mesh, and r²SCAN's change of stress on a fine one corrects for that, except in magnetic, correlated or nearly gapless insulators. The moduli are Hill's means at 0 K. The DFT code relaxes the crystal and each strained cell's atoms, and gives the stresses. Our own scripts combine them and fit the constants."}, "notes": ["The DFT code strained the relaxed crystal in HSE06. Its stresses are corrected for a coarse k-mesh by runs of r²SCAN."], "values": {"bulk_modulus_in_HSE06_in_GPa": 37, "shear_modulus_in_HSE06_in_GPa": 14, "Young's_modulus_in_HSE06_in_GPa": 38}, "structure": {"cell": {"a": 6.095}, "sites": [["Cu", "4a", 0, 0, 0], ["I", "4c", 0.25, 0.25, 0.25]], "relaxed_in": "HSE06", "starting_structure": "a measured one from the Crystallography Open Database"}, "notes_on_the_results": {"notes": ["Elastic constants in GPa (atoms relaxed under strains of about 1%): C₁₁ = 47.9, C₁₂ = 31.0, C₄₄ = 20.6.", "A polycrystal, by Hill's mean: bulk modulus 36.6 GPa, shear modulus 14.4 GPa, Young's modulus 38.2 GPa, Poisson's ratio 0.33.", "Held at the hybrid's lattice and not its own, and with its atoms relaxed, r²SCAN gives a bulk modulus of 36.2 GPa and a shear modulus of 15.7 GPa."]}, "run_times": {"this_calculation": ["r²SCAN relaxation in a fixed cell for the elastic constants, 3 runs (2 atoms, 7×7×7 k-mesh): from 3 s (1 step) to 11 s (3 steps) on 4 vCPUs (Intel Xeon), summing to 25 s.", "HSE06 relaxation in a fixed cell for the elastic constants, 2 runs (2 atoms, 5×5×5 k-mesh, 2 steps): 15 s each on 16 vCPUs (Intel Xeon).", "r²SCAN single point for the elastic constants, 4 runs (2 atoms): from 2 s (5×5×5 k-mesh) to 3 s (7×7×7 k-mesh) on 4 vCPUs (Intel Xeon), summing to 10 s.", "Together these used 10 vCPU-minutes."]}}